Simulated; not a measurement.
{"formula": "NbNi2Ru", "space_group": "P4/mmm", "property": "optical response and colour of a metal", "method": {"name": "r²SCAN", "program": "dft", "known_error": "In our tests on 21 metals, its reflectance near 633 nm missed the measured one by 4 percentage points in the median, but by 19 to 28 in copper, TiN and AuAl₂, and in an earlier test by 38 in VN."}, "notes": ["The spectrum is that of independent particles, without local fields or spin–orbit coupling. The free electrons' damping isn't calculated, but taken as 0.1 eV. The transitions between bands are smeared by 0.1 eV, and their lifetimes, which would smooth peaks and dips, are left out.", "A reflectance is a flat surface's at normal incidence, and the colour is that of its mirror reflection in daylight. They and ε are means over polarisations. The film is free-standing and has that mean ε, and the sunlight is AM1.5G. The sphere is far smaller than the wavelength, and a value for a range is a mean over photon energy.", "These are the figures of the magnetic order that is given, and can change much with that order. The plasma energy and colour can be far off if the moments are false.", "The lowest plasmon is taken as the first energy at which ε₁ rises through zero with an ε₂ under 2, or under 5 if that zero is sharp. The strongest peak of energy loss can lie far higher. Over 8 eV ε₁ often grazes zero, so the plasmon can be many eV wide, and another zero could have counted. Its energy hasn't been tested against measurement."], "caution": "The crystal's structure or ground state is in some doubt; see the notes after the results.", "values": {"unscreened_plasma_energy_of_free_electrons_eV": 4.18, "least_unscreened_plasma_energy_over_polarisations_eV": 3.7, "polarisation_of_plasmon_and_onset": "along c", "lowest_plasmon_eV": 9.16, "interband_onset_eV": null, "reflectance_percent": {"450 nm": 63, "550 nm": 66, "633 nm": 68, "650 nm": 68}, "permittivity_at_633_nm": {"ε1": -5.4, "ε2": 50}, "interband_ε2": {"0.5 eV": 34, "0.75 eV": 35, "1 eV": 41, "1.25 eV": 53, "1.5 eV": 72, "2 eV": 48, "3 eV": 25, "5 eV": 10}, "plasmonic_quality_−ε1/ε2_at_633_nm": 0.11, "colour_CIELAB": {"L*": 85, "a*": 2, "b*": 3, "C*": 3}, "sunlight_absorbed_by_an_opaque_piece_percent": 35, "daylight_through_a_10_nm_film_percent": 10, "width_of_hyperbolic_range_eV": 0.0, "absorption_of_a_small_sphere_in_water_um2_per_um3": {"400 to 700 nm": 8.1, "700 to 1350 nm": 2.1}, "mean_interband_ε2_from_800_to_2500_nm": 47}, "structure": {"cell": {"a": 3.666, "c": 3.841}, "sites": [["Nb", "1a", 0, 0, 0], ["Ni", "2e", 0, 0.5, 0.5], ["Ru", "1c", 0.5, 0.5, 0]], "relaxed_in": "r²SCAN", "starting_structure": "a calculated one from the Alexandria database"}, "ground_state": {"method": "r²SCAN", "program": "dft", "energy_above_hull_meV_per_atom": 0, "magnetic_order": "ferromagnetic"}, "notes_on_the_results": {"notes": ["The free electrons' plasma energy is 4.18 eV (3.7 across c and 5.0 along c). The plasmon is given for light polarised along c, where the crystal conducts best. That polarisation's ε₁ first rises through zero at 0.79 eV, but with an ε₂ of 39 that is too damped to count as a plasmon. The lowest zero that is sharp, or has little loss, is the plasmon at 9.16 eV.", "Up to 8 eV, the mean ε₂ of the transitions between bands has a local peak of 77 at 1.4 eV. For light polarised along c, the ε₂ of the transitions between bands is already over 1 at 0.3 eV, the lowest energy that is looked at, so no onset is given. A clear window, in which it stays under 1 just above the plasmon, is looked for only where the plasmon lies under 5 eV.", "At 633 nm, depending on the polarisation, it reflects 71% across c and 64% along c, a contrast of 6 points by the unrounded values.", "The absorption of a small sphere of it in water has no strong, clear peak between 0.5 and 5 eV, but rises to 41 μm² per μm³ by 5 eV. The sphere's plasmon needs ε₁ near −3.5 and a small ε₂.", "From 2.69 eV to 3.15 eV, ε₁ is negative for one polarisation and positive for another, and that is the widest of several such stretches. But to count as hyperbolic it has to be larger in size than ε₂ in both, and no such range is 0.05 eV wide. Within that stretch it comes nearest at 2.96 eV, where ε is −8.4 + 26i across c and 2.1 + 24i along c.", "The remaining notes are on the crystal's structure and ground state.", "DFT often gives a metal weak moments that the real one lacks, so this one's may not be real."]}, "run_times": {"this_property": ["r²SCAN single point with independent-particle optics (4 atoms, 3,888 k-points, 972-point k-mesh for the optics, 71 bands, k·p interpolation between the k-points, spin-polarised): 87 s on 4 vCPUs (AMD EPYC)."]}}